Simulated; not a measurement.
{"formula": "C4H4Cl6Ga2N2", "space_group": "P2_1/c", "property": "effective masses", "method": {"name": "r²SCAN+rVV10 without spin–orbit coupling or phonons, as the bare bands' conductivity masses, averaged over each edge's carriers at 300 K", "program": "The DFT code and BoltzTraP2 26.3.1"}, "notes": ["A carrier's mass is the harmonic mean over directions.", "The distance to the next band is the least at one k-point, among the states within 0.1 eV of the edge.", "A density-of-states mass gives the effective density of states at 300 K, and can lie under the conductivity mass where a band isn't parabolic.", "Values are capped at 50 mₑ. A heavier mass is only rough, and the interpolation's noise can make it far too light.", "Coordinates of k are in the reciprocal axes of the conventional cell.", "The remaining notes are on the crystal's structure and ground state.", "In a crystal of molecules, the gap in r²SCAN+rVV10 was typically 35 to 45% narrower than by G₀W₀ in our tests."], "structure": {"cell": {"a": 6.642, "b": 15.238, "c": 7.24, "beta": 118.69}, "sites": [["Ga", "4e", 0.247, 0.1295, 0.2817], ["C", "4e", 0.0594, 0.0834, 0.5646], ["C", "4e", 0.0463, 0.5313, 0.8507], ["N", "4e", 0.1037, 0.0515, 0.416], ["H", "4e", 0.1082, 0.1506, 0.6154], ["H", "4e", 0.0871, 0.5563, 0.7326], ["Cl", "4e", 0.0548, 0.6852, 0.4761], ["Cl", "4e", 0.4166, 0.036, 0.1787], ["Cl", "4e", 0.4645, 0.2157, 0.5308]], "relaxed_in": "r²SCAN+rVV10", "starting_structure": "a measured one from the Crystallography Open Database"}, "values": {"electron_mass_mₑ": 28, "electron_masses_by_direction_mₑ": {"along c": 13, "along b": 36, "normal to the bc plane": "over 50"}, "electron_density_of_states_mass_mₑ": 20, "effective_density_of_conduction_states_at_300_K_per_cm3": 2.2e+21, "conduction_bottom_at": "near k = (0, 0, 0.4)", "distance_to_the_next_conduction_band_eV": 0.0, "hole_mass_mₑ": 6.7, "hole_masses_by_direction_mₑ": {"at 20° from c": 4.7, "along b": 7.5, "at 20° from the normal to the bc plane": 10}, "hole_density_of_states_mass_mₑ": 6.0, "effective_density_of_valence_states_at_300_K_per_cm3": 3.7e+20, "valence_top_at": "Γ", "distance_to_the_next_valence_band_eV": 0.0}, "ground_state": {"method": "r²SCAN+rVV10", "program": "dft", "energy_above_hull_meV_per_atom": 150, "magnetic_order": "none"}, "notes_on_the_results": {"notes": ["Electrons, whose edge lies at a point near k = (0, 0, 0.4): 13.2 mₑ along c, 36.2 along b and 390 normal to the bc plane, with a harmonic mean of 28.3. Their density-of-states mass, with all bands and valleys, is 19.5 mₑ. At the edge's own wavevector, the next band lies 0.02 eV higher. Among the states within 0.1 eV of the edge, that vertical distance falls to zero."], "on_the_method": {"known_error": "We have no test on crystals of molecules or on bands as narrow as its electrons' and holes', whose masses depend strongly on the functional, and whose real carriers often hop as small polarons."}}, "run_times": {"this_property": ["r²SCAN+rVV10 single point with band energies, 6 runs (36 atoms, 16 k-points): from 9 s (bands at 13 k-points) to 63 s (bands at 320 k-points) on 16 vCPUs, summing to 3.3 min.", "BoltzTraP2, band interpolation and Boltzmann transport (36 atoms, 14 bands, 239 irreducible k-points): 6 s on 4 vCPUs (AMD EPYC).", "Together these used 53 vCPU-minutes."]}}